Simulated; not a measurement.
{"formula": "CoNi5Ir2", "space_group": "Pbam", "property": "plasma frequency and Fermi velocity", "method": {"name": "r²SCAN", "program": "The DFT code and BoltzTraP2 26.3.1", "known_error": "In our tests on 28 metals, its plasma frequencies missed the measured ones by 13% in the median and were mostly too high, most of all in the magnets Fe and FeSn, at 1.7 and 2.6 times the measured."}, "notes": ["The sums over the Fermi surface are at 300 K, without spin–orbit coupling. The plasma frequency is Drude's, unscreened. All electrons are taken to have one mean free path λ, which isn't calculated. Correlations that make electrons heavier are left out.", "These are the figures of the magnetic order that is given, and can change much with that order.", "The remaining notes are on the crystal's structure and ground state.", "r²SCAN puts the magnetic metals Cr, Fe and Co too low in energy beside many of their compounds, so one that has been made can seem unstable, most of all where that element is among its competing phases.", "The magnetic orders were compared without spin–orbit coupling, which is strong on Ir, and can change which is lowest.", "r²SCAN can give a metal moments that are too large, or that the real one lacks, and can choose the wrong order."], "caution": "Some of these results are doubtful; see the notes after them.", "values": {"plasma_frequency_eV": 5.43, "rms_fermi_velocity_1e5_m_per_s": 3.63, "resistivity_times_mean_free_path_1e-16_ohm_m2": 7.71, "lowest_plasma_frequency_eV": 5.28, "highest_plasma_frequency_eV": 5.63, "resistivity_times_mean_free_path_along_best_axis_1e-16_ohm_m2": 6.95, "resistivity_times_mean_free_path_along_worst_axis_1e-16_ohm_m2": 8.16, "spin_polarisation_of_current_percent": 51}, "structure": {"cell": {"a": 5.109, "b": 10.226, "c": 3.582}, "sites": [["Co", "2a", 0, 0, 0], ["Ni", "2c", 0, 0.5, 0], ["Ni", "4g", 0.0101, 0.2483, 0], ["Ni", "4h", 0.2428, 0.626, 0.5], ["Ir", "4h", 0.2433, 0.8759, 0.5]], "relaxed_in": "r²SCAN", "starting_structure": "a calculated one from the Alexandria database"}, "ground_state": {"method": "r²SCAN", "program": "dft", "energy_above_hull_meV_per_atom": 34, "magnetic_order": "ferromagnetic"}, "notes_on_the_results": {"notes": ["The plasma frequency is 5.63 eV along a, 5.38 along b and 5.28 along c, with a root mean square of 5.43.", "The resistivity times λ is 6.95 × 10⁻¹⁶ Ω m² along a, 8.16 along b and 8.16 along c, with a harmonic mean of 7.71.", "The mean plasma frequency is 4.71 eV for the majority spin and 2.70 eV for the minority spin, which add in squares. In these sums the two spins have 0.28 and 0.72 states per eV and atom, with root-mean-square velocities of 5.95 and 2.13 × 10⁵ m/s. With one relaxation time, the current's spin polarisation is 51%, in favour of the majority spin.", "A check of the slopes at some points suggests that the interpolation makes the plasma frequency about 4% too low."]}, "run_times": {"this_property": ["r²SCAN single point with band energies, 70 runs (16 atoms, 480 k-points, spin-polarised): from 31 s (bands at 160 k-points) to 4.4 min (bands at 247 k-points) on 16 vCPUs, summing to 1.8 h.", "BoltzTraP2, band interpolation and Boltzmann transport, 4 runs (16 atoms): from 19 s (31 bands, 88 irreducible k-points) to 33 s (34 bands, 490 irreducible k-points) on 4 vCPUs (AMD EPYC), summing to 1.7 min.", "BoltzTraP2, band interpolation and Boltzmann transport, 2 runs (16 atoms, 34 bands): 71 s (3,402 irreducible k-points) and 6.1 min (9,152 irreducible k-points) on 32 vCPUs (Intel Xeon).", "Together these used 33 vCPU-hours."]}}